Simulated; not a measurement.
{"formula": "C8H8B2F4", "space_group": "P2_1/c", "property": "band gap under pressure", "method": {"name": "r²SCAN+rVV10, from cells of slightly less and more volume with the shape and atoms relaxed, at 0 K", "program": "dft", "known_error": "In our tests of r²SCAN on nine mostly stiff crystals without moments, the gap's dE/d ln V was on average 1.0 eV from the measured one and its dE/dP 7 meV per GPa, though a soft crystal's error per GPa can be many times that."}, "notes": ["Its molecules, chains or layers are only weakly bound to one another, so the modulus, and any slope per GPa, is rough.", "The remaining notes are on the crystal's structure and ground state.", "In a crystal of molecules, the gap in r²SCAN+rVV10 was typically 35 to 45% narrower than by G₀W₀ in our tests."], "caution": "Some of these results are doubtful; see the notes after them.", "structure": {"cell": {"a": 6.247, "b": 4.76, "c": 14.021, "beta": 101.85}, "sites": [["C", "4e", 0.008, 0.2142, 0.4316], ["C", "4e", 0.1874, 0.5616, 0.0737], ["C", "4e", 0.1898, 0.1491, 0.5051], ["C", "4e", 0.3896, 0.6209, 0.149], ["H", "4e", 0.3401, 0.2327, 0.0087], ["H", "4e", 0.3605, 0.5965, 0.2226], ["H", "4e", 0.4441, 0.6628, 0.6435], ["H", "4e", 0.4777, 0.5189, 0.8595], ["B", "4e", 0.0346, 0.0428, 0.8616], ["F", "4e", 0.1191, 0.0409, 0.2131], ["F", "4e", 0.2225, 0.597, 0.3737]], "relaxed_in": "r²SCAN+rVV10", "starting_structure": "a measured one from the Crystallography Open Database"}, "values": {"gap_slope_with_pressure_meV_per_GPa": -49.5, "gap_slope_with_log_volume_eV": 0.67, "least_direct_gap_slope_with_log_volume_eV": 0.67, "hydrostatic_bulk_modulus_GPa": 13.5}, "ground_state": {"method": "r²SCAN+rVV10", "program": "dft", "energy_above_hull_meV_per_atom": 71, "band_gap_eV": 3.18, "magnetic_order": "none"}, "notes_on_the_results": {"notes": ["With 2% less and more volume (steps of 0.02 in ln V), and the shape and atoms relaxed, the pressure changes by +0.30 and −0.25 GPa, which is a bulk modulus of 13.5 GPa. Each 1% of volume changes a by 0.38%, b by 0.26% and c by 0.38%, and the angles too.", "The r²SCAN+rVV10 gap changes by −14 meV when squeezed and by +13 meV when stretched, so dE/d ln V is 0.67 eV and dE/dP is −49.5 meV per GPa.", "The gap stays direct, so the least direct gap has nearly the same slope.", "A slope of under 1 eV in the volume is within the method's error, so even its sign is unsure.", "The remaining notes are on the crystal's structure and ground state.", "Its volume ends 8% smaller than in the measured structure from which it began. The calculation leaves out thermal and zero-point expansion."]}, "run_times": {"this_property": ["r²SCAN+rVV10 relaxation in a fixed cell, 9 runs (44 atoms, 100 k-points): from 8 s (3 steps) to 52 s (6 steps) on 16 vCPUs, summing to 4.0 min.", "r²SCAN+rVV10 single point with band energies, 3 runs (44 atoms, bands at 56 k-points): from 16 s to 20 s (both of those: 24 k-points) on 16 vCPUs (Intel Xeon), summing to 53 s.", "Together these used 78 vCPU-minutes."]}}